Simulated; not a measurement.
{"formula": "Ba2SiS4", "space_group": "Pnma", "property": "lattice thermal conductivity", "of": {"temperature_K": 600}, "method": {"name": "the phonons' Boltzmann equation with three-phonon, four-phonon and isotope scattering, and wave-like tunnelling between branches, on forces from r²SCAN+rVV10", "program": "The DFT code, phono3py 4.13 and FourPhonon 1.3, with our own scripts for the force constants", "known_error": "In our tests near 300 K, some in PBEsol, crystals that were too anharmonic for this method or had imaginary modes came out at 0.3 to 4 times the measured value."}, "notes": ["The crystal is taken as perfectly ordered, and any mixing of its elements on one kind of site, as in a solid solution, would usually lower the conductivity, and greatly if their masses differ widely.", "An element's sites are numbered in the order in which the structure lists them.", "Wavevectors q are in the reciprocal axes of the conventional cell.", "The remaining notes are on the crystal's structure and ground state.", "The gap in r²SCAN+rVV10 is typically 20 to 30% too narrow, by our tests."], "caution": "Some of these results are doubtful; see the notes after them.", "values": {"conductivity_W_per_m_K": null}, "structure": {"cell": {"a": 8.924, "b": 6.758, "c": 12.035}, "sites": [["Ba", "4c", 0.0204, 0.25, 0.1709], ["Ba", "4c", 0.367, 0.25, 0.911], ["Si", "4c", 0.2677, 0.25, 0.5759], ["S", "4c", 0.003, 0.25, 0.9024], ["S", "4c", 0.1911, 0.25, 0.409], ["S", "8d", 0.1747, 0.5058, 0.6475]], "relaxed_in": "r²SCAN+rVV10", "starting_structure": "a calculated one from the Materials Project"}, "ground_state": {"method": "r²SCAN+rVV10", "program": "dft", "energy_above_hull_meV_per_atom": 0, "magnetic_order": "none"}, "notes_on_the_results": {"notes": ["The conductivity isn't settled, since at 600 K the calculated widths of its phonons are on average 14.4% of their frequencies, and we trust this perturbation theory only up to 8%. The fitted force constants give no imaginary phonon.", "The solution itself came to 0.39 W/(m K), as a mean over directions. That and the figures below may be far off, and count as no values. In our tests, crystals that were too anharmonic mostly came out at 0.4 to 0.9 times their measured conductivities, but CuI at 4 times. The force constants were fitted to the forces in 50 randomly displaced supercells, with Born charges found by perturbation theory with r²SCAN.", "By direction, the solution came to 0.40 W/(m K) along a, 0.44 along b and 0.32 along c.", "The heat capacity is 1.55 MJ/(m³ K). In displacements as large as classical thermal motion's, the cubic forces are 26% of the harmonic ones. The strongest bonds set that figure, which says little of a loosely held atom. Over all the modes, most of which carry little heat, the phonons' widths are on average 14.4% of their frequencies. Four-phonon collisions make 29% of the scattering of those that carry the heat.", "Half of the heat is carried by phonons below 36 cm⁻¹, and nine tenths below 241, in a spectrum that reaches 576 and whose widest gap runs from 272 to 416. Half is carried by free paths of over 1.6 nm, in modes that hold 0.87% of the heat capacity. Half is carried by phonons that are faster than 1.6 km/s, and half by those that live longer than 1.0 ps. These medians follow whichever modes still carry the heat, so more scattering can raise them.", "By frequency, in steps of 100 cm⁻¹ from zero, the shares of the heat are 79, 10, 5, 0, 1 and 5%. By branch, counted from the lowest at each wavevector, the first 6 carry 16, 24, 10, 2, 5 and 6%, and the other 78 together 38%.", "These are the 8 modes with the largest shares of the heat on this mesh of 175 wavevectors, each with its number of equivalent wavevectors, its frequency, speed and lifetime, and their joint share: branch 2 at q = (0, 0, 1/5), ×2, 11 cm⁻¹, 1.9 km/s, 25 ps, 5.8%; branch 2 at q = (0, 1/7, 0), ×2, 18 cm⁻¹, 2.5 km/s, 9.5 ps, 5.2%; branch 1 at q = (1/5, 0, 0), ×2, 16 cm⁻¹, 2.0 km/s, 13 ps, 5.1%; branch 3 at q = (0, 0, 1/5), ×2, 20 cm⁻¹, 3.2 km/s, 6.7 ps, 4.3%; branch 2 at q = (0, 1/7, 1/5), ×4, 21 cm⁻¹, 2.3 km/s, 5.4 ps, 4.1%; branch 1 at q = (1/5, 0, 1/5), ×4, 19 cm⁻¹, 1.9 km/s, 4.2 ps, 2.2%; branch 2 at q = (1/5, 0, 1/5), ×4, 21 cm⁻¹, 2.2 km/s, 3.0 ps, 2.2%; branch 2 at q = (1/5, 0, 0), ×2, 19 cm⁻¹, 2.3 km/s, 4.0 ps, 2.1%. The modes nearest Γ also stand for the longer waves that the mesh misses, so their shares, and those of the lowest frequencies, depend on the mesh. The four-phonon rates are sampled at random, so the lifetime and share of a mode that is scattered mostly that way can be far off.", "It would be 20% higher without four-phonon scattering, the same with one isotope of each element, and the same by relaxation times. Tunnelling between modes gives 62% of it, or 0.24 W/(m K), which is left out of the shares of the heat above. Our own correction for the longest sound waves, which phono3py's mesh samples poorly, gives 6% of the conductivity. In grains of 100 nm, whose walls scatter every phonon, it is 0.38 W/(m K), or 97% as much. Of the heat in those grains, tunnelling aside, half is carried below 40 cm⁻¹ and nine tenths below 247, and the lowest three branches carry 46%. With the bulk crystal's tunnelling, the conductivity within such a grain is 0.39 W/(m K) along a, 0.43 along b and 0.31 along c. Tunnelling isn't calculated again for the mean values without four-phonon scattering, with one isotope of each element and in grains, but is held at 0.24 W/(m K).", "By the fitted force constants, the lowest optical mode at Γ is 33 cm⁻¹, moving the atoms mostly along a, with 65% of its kinetic energy on Ba (53% on Ba2 and 12% on Ba1) and 29% on S (17% on S3); and the lowest mode of the waves that double the cell, at q = (0, 0, 1/2), is 24 cm⁻¹, moving the atoms mostly along b, with 65% of its kinetic energy on Ba (38% on Ba2 and 27% on Ba1) and 29% on S (16% on S3). Under 40 cm⁻¹ the fit can be off by tens of cm⁻¹, and can hide a weak instability.", "At 600 K its phonons are strongly damped. Heat then also shifts their frequencies, which is left out, and can change the value by a third or more.", "A separate calculation of its harmonic spectrum, by frozen waves, found no imaginary mode at its own wavevectors."]}, "run_times": {"this_property": ["Drawing of randomly displaced supercells: 2 s on 4 vCPUs (AMD EPYC).", "r²SCAN+rVV10 single point, 54 runs: from 16 s (84 atoms, 4 k-points) to 62 s (140 atoms, 6 k-points) on 16 vCPUs (AMD EPYC), summing to 26 min.", "r²SCAN DFPT permittivity and Born charges with their ground state (28 atoms, 18 k-points, further k-points of its own for the field's response): 80 s on 16 vCPUs (AMD EPYC).", "phono3py and FourPhonon, phonon Boltzmann transport with three-phonon scattering and randomly sampled four-phonon processes, after a fit of force constants to given forces (28 atoms, 175 three-phonon q-points): 4.8 min on 16 vCPUs (Intel Xeon).", "Together these used 8.7 vCPU-hours."]}}